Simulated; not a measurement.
{"formula": "La2O2(SO4)", "space_group": "C2/c", "property": "point defect", "of": {"defect": "Hf on La's site"}, "method": {"name": "r²SCAN supercell at one k-point, searched from several starting structures in PBEsol, corrected for its size, and set against HSE06's band edges", "program": "VASP 6.6.1, with our DFT code for the band edges and the permittivity, and pydefect 0.10.1 for the correction", "known_error": "Twenty donors' levels were 0.15 eV from measured ones on average, but the seven deeper than 0.1 eV were 0.4 off and the worst 1.4; formation energies were 0.5 eV off for Schottky and Frenkel pairs, nearly all in halides, and a like calculation of neutral oxygen vacancies was 0.8 eV off."}, "notes": ["Charges from +1 to −3 were calculated, in a supercell of 72 atoms whose images lie 9.6 Å apart. There, at one mean-value k-point, away from Γ, VASP relaxed 22 defect structures with PBEsol, and then, with r²SCAN, the best at each charge that the defect held. A relaxation stops, often at its first step in the second functional, once it is predicted to gain under 4 meV more in the first or 8 meV in the second, and that gain is counted. One that runs out of steps may have up to 50 meV left. The size correction (after Kumagai and Oba) uses a static permittivity of 10.3 to 17.3 by axis.", "Only the nearest neighbours are listed, so longer bonds may be left out.", "The remaining notes are on the crystal's structure and ground state.", "The gap in r²SCAN is typically 20 to 30% too narrow, by our tests."], "caution": "Some of these results are doubtful; see the notes after them.", "structure": {"cell": {"a": 14.409, "b": 4.288, "c": 8.389, "beta": 107.05}, "sites": [["La", "8f", 0.1673, 0.0057, 0.0836], ["S", "4e", 0, 0.442, 0.25], ["O", "8f", 0.001, 0.2387, 0.3941], ["O", "8f", 0.0888, 0.3657, 0.7931], ["O", "8f", 0.2473, 0.4869, 0.6236]], "relaxed_in": "r²SCAN", "starting_structure": "a calculated one from the Materials Project"}, "values": {"stable_charges": null, "transition_levels": null, "formation_energy_with_fermi_level_at_valence_band_top_eV": null, "formation_energy_with_fermi_level_in_mid_gap_eV": null}, "ground_state": {"method": "r²SCAN", "program": "our DFT code", "energy_above_hull_meV_per_atom": 0, "magnetic_order": "none"}, "notes_on_the_results": {"notes": ["The band edges are HSE06's, by our DFT code, 6.8 eV apart. Aligned by the mean electrostatic potential, HSE06's valence-band top lies 0.68 eV below r²SCAN's, and its conduction-band bottom 0.79 eV above r²SCAN's, whose gap is 5.33 eV with the supercell's settings. Unless it is said below, a deep level stays put while those edges move, so its depth changes by that edge's shift.", "The defect's levels aren't settled, since at a charge of −3 a run didn't finish or didn't settle.", "The study goes on without counting those runs of the defect, so none of the numbers below is settled. As the Fermi level rises through the gap, the defect's charge goes from +1 to −1, then −2. (+1/−1) lies 4.02 eV above the valence-band top and 2.77 eV below the conduction-band bottom. It takes more than one electron at once (negative U), and there the charge 0 lies 1.34 eV higher. (−1/−2) lies 6.11 eV above the valence-band top and 0.68 eV below the conduction-band bottom. A missing state could only deepen the donor level.", "At a charge of +1, it has 6 O at 2.06 to 2.28 Å, where La had 8 O at 2.38 to 2.84 Å (of which 2 O are now 3.06 to 3.13 Å away), and lies 0.3 Å off the site, and 4 O atoms have moved 0.7 to 0.8 Å towards the defect's site. At a charge of −1, it has 5 O at 1.81 to 2.17 Å, where La had 8 O at 2.38 to 2.84 Å (of which 3 O are now 3.32 to 3.76 Å away), and lies 0.5 Å off the site, and one O atom has moved 1.5 Å towards the defect's site. At a charge of −2, with one unpaired electron and 46% of the atoms' spin on one S, it has 5 O at 1.83 to 2.17 Å, where La had 8 O at 2.38 to 2.84 Å (of which 3 O are now 3.27 to 3.88 Å away), and lies 0.5 Å off the site, and one O atom has moved 1.6 Å towards the defect's site.", "Formation energy, not settled: 1.43 eV with the Fermi level in mid-gap (−1.96 eV at the valence-band top and −1.40 eV at the conduction-band bottom), under the conditions of growth that favour the defect most, with chemical potentials, counted from the elements at 0 K, of −7.02 eV for Hf and −6.74 eV for La, in equilibrium with elemental S, solid La₂(SO₄)₃ (structure by analogy) and solid HfO₂ from the Materials Project. Where the energy is below zero, the defect would form until it had moved the Fermi level.", "At a charge of −2 the defect can capture a hole from the valence-band top, which frees 6.11 eV. Its luminescence isn't settled, since its levels aren't, so these numbers are only for information. The atoms then move, by 6.1 amu^½ Å in mass-weighted distance, and give 3.37 eV to phonons, so the emission peaks at 2.74 eV. Of that relaxation, 0.25 eV is the correction for the cell's size, mostly for the ions' polarisation beyond it. The motion and its forces are only those within the cell. By the forces that set off that motion, the phonons' mean energy is 36 meV, and so the Huang–Rhys factor is 94. That makes the band 0.82 eV wide at half its height in the cold, and 1.06 eV at 300 K. The two states' parabolas cross 0.56 eV up, which is the classical barrier to capture without light. Any error in HSE06's gap passes into these energies.", "At a charge of −3 at least one starting structure didn't settle, or rearranged the whole cell, and is left out. Where Hf has a partly filled d or f shell, its levels are less sure, since r²SCAN misplaces such a shell. Much of the conduction-band bottom lies on La, whose 4f levels r²SCAN misplaces, so the defect's levels are less sure than usual."]}, "run_times": {"this_property": ["Our DFT code, r²SCAN single point (18 atoms, 36 k-points): 9 s on 4 vCPUs (AMD EPYC).", "Our DFT code, HSE06 single point with band energies (18 atoms, 30 k-points, bands at 3 k-points): 90 s on 16 vCPUs (AMD EPYC).", "Our DFT code, r²SCAN single point with band energies (18 atoms, 80 k-points, bands at 4 k-points): 16 s on 4 vCPUs (AMD EPYC).", "Our DFT code, r²SCAN DFPT Γ-point phonons, permittivity and Born charges with their ground state (18 atoms, 36 k-points, further k-points of its own for the field's response): 34 s on 16 vCPUs (AMD EPYC).", "pydefect, finite-size charge corrections, 25 runs: 2 to 4 s each on 4 vCPUs, summing to 60 s.", "Its runs, timed or not, include those on the perfect crystal, and any on an element, but not those behind its hull of competing phases."]}}